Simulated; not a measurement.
{"formula": "PaPuVO6", "space_group": "P-31c", "property": "magnetic ground state among collinear orders", "method": {"name": "r²SCAN", "program": "dft", "known_error": "On compounds of Ce, Yb and the actinides in our tests, it told rightly whether a magnet has a net moment or is an antiferromagnet in 29 of 41, and gave moments to 30 of 43 that have no magnetic order."}, "notes": ["The moments are spins alone, and a site's is that within a sphere whose radius is about 0.4 of its atom's shortest bond.", "The values with spin–orbit coupling rest on a further run, with no atom moved and the spins started along c. All the others leave it out. A small change in an actinide's spin doesn't show that the coupling matters little.", "Few compounds of Pa have been made, so a missing competing phase is likelier than usual.", "A partly filled 5f shell has several states in r²SCAN, and a calculation can end in one that is up to 0.1 eV per atom above the lowest, with another gap and another ranking of the magnetic orders.", "The moments on plutonium are the spins alone, without the orbital moment, which opposes the spin and is usually as large or larger. The real moments on plutonium, and their order, may be quite different, or they may vanish.", "The fillings of the 5f orbitals in these states weren't compared, so some of the difference between them may not be a coupling of the spins.", "r²SCAN puts the filled 5f levels of plutonium too high and the empty ones too low, so the real gap may be much wider than r²SCAN's, as it was by 1.5 to 2 eV in our tests of three dioxides.", "The ground state's two gaps alone don't show whether spin–orbit coupling has inverted the bands."], "caution": "Some of these results are doubtful; see the notes after them.", "structure": {"cell": {"a": 5.413, "c": 9.704}, "sites": [["Pa", "2c", "1/3", "2/3", 0.25], ["Pu", "2b", 0, 0, 0], ["V", "2d", "2/3", "1/3", 0.25], ["O", "12i", 0.0259, 0.3572, 0.637]], "relaxed_in": "r²SCAN", "starting_structure": "a calculated one from the Alexandria database"}, "values": {"magnetic_order": "ferromagnetic", "kind_of_order_is_decided_in_this_method": true, "net_moment_μB_per_formula_unit": 6.0, "magnetisation_T": 0.57, "site_moments_μB": {"Pa": 0.06, "Pu": 3.86, "V": 1.31}, "with_spin_orbit": {"sizes_of_spin_moments_μB": {"Pu": 3.66, "V": 1.33}, "net_spin_moment_μB_per_formula_unit": 5.83}, "without_it_on_the_same_k_points": {"sizes_of_spin_moments_μB": {"Pu": 3.86, "V": 1.31}, "net_spin_moment_μB_per_formula_unit": 6.0}, "list_of_orders": [{"order": "parallel spins", "energy_meV_per_magnetic_atom": 0}, {"order": "spins opposed in 1/3 of the Pu–V pairs at 3.96 Å and 2/3 of the V–V pairs at 5.77 Å", "energy_meV_per_magnetic_atom": 31}, {"order": "spins opposed in 1/3 of the Pu–V pairs at 3.96 Å and 1/3 of the V–V pairs at 5.77 Å", "energy_meV_per_magnetic_atom": 33}, {"order": "Pu opposed to V (spins opposed in all of the Pu–V pairs at 3.96 Å and none of the V–V pairs at 5.77 Å)", "energy_meV_per_magnetic_atom": 123}]}, "ground_state": {"method": "r²SCAN", "program": "dft", "energy_above_hull_meV_per_atom": 148}, "notes_on_the_results": {"notes": ["By their coarse meshes of k-points, the list's energies can be several meV off.", "This is the lowest state found from nine collinear starts. The list's distances and energies, per Pu or V atom, are from rougher runs with fewer k-points, on the structure relaxed from parallel spins. With the two compared states relaxed and with the full k-points, the best other state lies 25 meV per Pu or V atom higher. The list leaves out further states, from +49 up."]}}